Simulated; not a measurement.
{"formula": "Sr2ScNbO6", "space_group": "P2_1/c", "property": "surface energy and band edges", "of": {"face": "(0 0 1)", "terminations": ["2 O, with ScNb at 0.25 Å beneath it as cut", "Sr2O2, with 2 O at 1.76 Å beneath it as cut"]}, "method": {"name": "r²SCAN on a slab, with HSE06 for the band edges that are marked so", "program": "dft", "known_error": "In our tests on ten faces, ionisation energies were on average 0.4 eV off in HSE06 and 0.8 in r²SCAN, and up to 1.1 and 1.7 too low (MgO), and seven faces' affinities 0.3 and 0.4 eV off on average, and up to 0.9 and 1.2; the surface energy is untested."}, "notes": ["The band edges are the crystal's own, and leave out the face's states in the gap, which either side may hold.", "The cut breaks 18.4 Sr–O (2.56 to 2.86 Å), 3.1 Nb–O (1.99 Å) and 3.1 Sc–O (2.10 Å) bonds per nm², besides 3.1 Sr–O (3.25 Å) contacts, for the two new faces together.", "The slab's two sides differ, so its energy and stress are their means, and any pair of numbers is in the order of the terminations.", "The slab is bare and stoichiometric. A learned potential (PET-OMat) chose its cut and starting positions, from which r²SCAN relaxed it, with its middle held. A reconstruction may have been missed.", "The remaining notes are on the crystal's structure and ground state.", "In a wide-gap oxide of Ti, V, Nb, Ta, Mo or W, the gap in r²SCAN is typically 0 to 15% below the measured edge of absorption, by our tests."], "values": {"mean_surface_energy_J_per_m2": 1.24, "ionisation_energy_eV": [6.2, 4.31], "electron_affinity_eV": [2.66, 0.77], "ionisation_energy_hse06_eV": [6.83, 5.0], "electron_affinity_hse06_eV": [2.24, 0.42], "filled_surface_states_above_valence_top_eV": 0.89, "mean_tensile_surface_stress_averaged_over_directions_N_per_m": 1.3, "outer_atoms_move_out_from_slab_middle_A": [{"O": -0.11}, {"O": 0.0, "Sr": -0.16}]}, "structure": {"cell": {"a": 5.702, "b": 5.706, "c": 9.861, "beta": 125.27}, "sites": [["Sr", "4e", 0.2541, 0.0212, 0.7499], ["Sc", "2a", 0, 0, 0], ["Nb", "2d", 0.5, 0, 0.5], ["O", "4e", 0.1962, 0.0102, 0.2567], ["O", "4e", 0.2613, 0.7166, 0.0313], ["O", "4e", 0.3163, 0.229, 0.032]], "relaxed_in": "r²SCAN", "starting_structure": "a calculated one from the Materials Project", "slab": {"atoms": 60, "thickness_A": 24.2, "surface_cell": {"a": 5.7, "b": 5.71, "gamma": 90.0}}}, "ground_state": {"method": "r²SCAN", "program": "dft", "energy_above_hull_meV_per_atom": 0, "magnetic_order": "none"}, "run_times": {"this_property": ["The learned potential PET-OMat, first guess at the structure, which DFT may not use (20 atoms): 7 s on 4 vCPUs (Intel Xeon).", "The learned potential PET-OMat, screening and relaxations of candidate slabs, 3 runs (at most 128 atoms): from 85 s (1 face) to 10 min (14 faces) on 16 vCPUs (Intel Xeon), summing to 14 min.", "r²SCAN relaxation in a fixed cell, 6 runs (cell with vacuum): from 23 s (40 atoms, 6 k-points, 6 steps) to 51 s (60 atoms, 9 k-points, 8 steps) on 16 vCPUs, summing to 3.3 min.", "r²SCAN single point, 8 runs (cell with vacuum): from 13 s (40 atoms, 9 k-points) to 58 s (60 atoms, 16 k-points) on 16 vCPUs, summing to 4.4 min.", "r²SCAN single point, 5 runs: from 14 s (20 atoms, 48 k-points) to 44 s (40 atoms, 6 k-points, cell with vacuum) on 4 vCPUs (Intel Xeon), summing to 2.2 min.", "r²SCAN single point with band energies, 3 runs (60 atoms, cell with vacuum): from 51 s (12 k-points, bands at 29 k-points) to 59 s (12 k-points, bands at 22 k-points) on 16 vCPUs (AMD EPYC), summing to 2.7 min.", "r²SCAN single point with band energies, 2 runs (20 atoms, bands at 1 k-point): 13 s (36 k-points) and 14 s (24 k-points) on 4 vCPUs (Intel Xeon).", "HSE06 single point with band energies (20 atoms, 24 k-points, bands at 3 k-points): 13 s on 16 vCPUs (AMD EPYC).", "HSE06 single point, 3 runs (40 atoms, cell with vacuum): from 45 s (9 k-points) to 1.8 min (6 k-points) on 16 vCPUs, summing to 4.2 min.", "Together these used 7.8 vCPU-hours.", "These runs were for 3 cuts of its faces together."]}}